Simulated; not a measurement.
{"formula": "YNiBi", "space_group": "F-43m", "property": "surface energy and band edges", "of": {"face": "(1 1 1)", "terminations": ["Bi, with Ni at 0.93 Å beneath it as cut", "Y, with Ni at 0.93 Å beneath it as cut"]}, "method": {"name": "r²SCAN on a slab, with HSE06 for the band edges that are marked so", "program": "dft", "known_error": "In our tests on ten faces, ionisation energies were on average 0.4 eV off in HSE06 and 0.8 in r²SCAN, and up to 1.1 and 1.7 too low (MgO), and seven faces' affinities 0.3 and 0.4 eV off on average, and up to 0.9 and 1.2; the surface energy is untested."}, "notes": ["The slab has no spin, so any moment that Ni would take up at the face is left out.", "The band edges given are the crystal's own.", "The surface stress is rough: in our test on one face of a metal, it went from 0.8 to 1.9 N/m with the mesh and the thickness.", "The cut breaks 16.7 Y–Bi (3.22 Å), 5.6 Ni–Bi (2.79 Å) and 5.6 Y–Ni (2.79 Å) bonds per nm², for the two new faces together.", "The slab's two sides differ, so its energy and stress are their means, and any pair of numbers is in the order of the terminations.", "The slab is bare and stoichiometric. A learned potential (PET-OMat) chose its cut and starting positions, from which r²SCAN relaxed it, with its middle held. A reconstruction may have been missed.", "The remaining notes are on the crystal's structure and ground state.", "Without spin–orbit coupling, the gap in r²SCAN of a compound of Pb, Bi or Po can be far wider than the real one, as it is in PbTe and Bi₂Te₃."], "caution": "Some of these results are doubtful; see the notes after them.", "structure": {"cell": {"a": 6.449}, "sites": [["Y", "4a", 0, 0, 0], ["Ni", "4c", 0.25, 0.25, 0.25], ["Bi", "4b", 0.5, 0.5, 0.5]], "relaxed_in": "r²SCAN", "starting_structure": "a calculated one from the Materials Project", "slab": {"atoms": 18, "thickness_A": 22.3, "surface_cell": {"a": 4.56, "b": 4.56, "gamma": 120.0}}}, "values": {"mean_surface_energy_J_per_m2": 1.47, "ionisation_energy_eV": [4.74, 3.03], "electron_affinity_eV": [4.44, 2.73], "ionisation_energy_hse06_eV": [4.76, 3.15], "electron_affinity_hse06_eV": [4.45, 2.84], "work_function_eV": [4.82, 3.11], "mean_tensile_surface_stress_averaged_over_directions_N_per_m": 1.4, "outer_atoms_move_out_from_slab_middle_A": [{"Bi": -0.08}, {"Y": 0.02}]}, "ground_state": {"method": "r²SCAN", "program": "dft", "energy_above_hull_meV_per_atom": 0, "magnetic_order": "none"}, "notes_on_the_results": {"notes": ["The slab has no gap, because its faces have states of their own or charge passes between them. Moments or a larger reconstruction could open a gap and lower the energy.", "HSE06 was run on a mesh that is coarse for a slab with no gap, so its band edges are less sure.", "The values leave out spin–orbit coupling, which takes the crystal's gap from 0.31 to 0.22 eV, and can move both band edges."]}, "run_times": {"this_property": ["The learned potential PET-OMat, first guess at the structure, which DFT may not use (3 atoms): 8 s on 4 vCPUs (AMD EPYC).", "The learned potential PET-OMat, screening and relaxations of candidate slabs, 3 runs (at most 128 atoms): from 25 s (1 face) to 1.7 min (8 faces) on 16 vCPUs (AMD EPYC), summing to 2.6 min.", "r²SCAN relaxation in a fixed cell, 11 runs (cell with vacuum): from 9 s (15 atoms, 25 k-points, 4 steps) to 74 s (30 atoms, 48 k-points, 4 steps) on 16 vCPUs (AMD EPYC), summing to 6.1 min.", "r²SCAN relaxation in a fixed cell (12 atoms, 25 k-points, cell with vacuum, 4 steps): 20 s on 4 vCPUs (AMD EPYC).", "r²SCAN single point, 9 runs (cell with vacuum): from 22 s (18 atoms, 144 k-points) to 84 s (30 atoms, 108 k-points) on 16 vCPUs (AMD EPYC), summing to 7.1 min.", "r²SCAN single point, 13 runs: from 10 s (3 atoms, 490 k-points) to 2.1 min (3 atoms, 3,132 k-points) on 4 vCPUs (AMD EPYC), summing to 9.8 min.", "r²SCAN single point with band energies, 3 runs (cell with vacuum): from 67 s (21 atoms, 144 k-points, bands at 28 k-points) to 2.1 min (30 atoms, 108 k-points, bands at 22 k-points) on 16 vCPUs (AMD EPYC), summing to 4.8 min.", "r²SCAN single point with band energies, 2 runs (3 atoms, bands at 1 k-point): 4 s (6×6×6 k-mesh) and 4 s (7×7×7 k-mesh) on 4 vCPUs (AMD EPYC).", "HSE06 single point (3 atoms, 6×6×6 k-mesh): 9 s on 16 vCPUs (AMD EPYC).", "HSE06 single point, 4 runs (cell with vacuum): from 2.0 min (12 atoms, 25 k-points) to 65 min (30 atoms, 16 k-points) on 16 vCPUs (AMD EPYC), summing to 89 min.", "Together these used 30 vCPU-hours.", "These runs were for 4 cuts of its faces together."]}}